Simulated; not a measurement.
{"formula": "BaInMoF6", "space_group": "P-3", "property": "electronic permittivity and Born charges", "method": {"name": "HSE06 perturbation theory, with the ions held, on the structure from r²SCAN+U (U = 2.7 eV on Mo), in its magnetic order", "program": "dft", "known_error": "In our tests of HSE06 on 15 magnetic insulators, beside four in which it gave no value or didn't finish, the electronic permittivity was typically 6% from the measured one, and no crystal's mean error was much over 10%, except in two compounds of Eu, whose values were 20 and 51% too high, but no tested crystal had a moment on a 4d or 5d metal."}, "notes": ["The indices and the reflectance, at normal incidence, hold well below the gap and above the vibrations, and the polarisability is by Clausius and Mossotti's relation. A single permittivity is a mean over directions, and the single index and the reflectance follow from the mean electronic permittivity. The principal indices are listed lowest first, and the birefringence is their spread.", "Tensors have x along a and y in the plane of a and b, and a Born tensor is that of the atom at its site's listed position, with a row for each direction of the field. An element's sites are numbered in the structure's order.", "The remaining notes are on the crystal's structure and ground state.", "The gap in r²SCAN+U may be too narrow, but a U on Mo or W can also open a gap in a crystal that is really a metal.", "r²SCAN+U can choose the wrong magnetic order, or give one to a crystal that really has none."], "caution": "Some of these results are doubtful; see the notes after them.", "values": {"electronic_permittivity": 2.87, "refractive_index": 1.69, "principal_refractive_indices": [1.677, 1.677, 1.73], "birefringence": 0.053, "reflectance_below_the_gap": 0.066, "electronic_polarisability_Å3_per_formula_unit": 14.6, "electronic_permittivity_tensor": [[2.81, 0, 0], [0, 2.81, 0], [0, 0, 2.99]], "born_charges_e": [{"site": "Ba", "mean": 2.73, "tensor": [[2.87, 0.01, 0], [-0.01, 2.87, 0], [0, 0, 2.44]]}, {"site": "In1", "mean": 1.83, "tensor": [[2.36, -0.1, 0], [0.1, 2.36, 0], [0, 0, 0.77]]}, {"site": "In2", "mean": 1.74, "tensor": [[1.95, 0.11, 0], [-0.11, 1.95, 0], [0, 0, 1.32]]}, {"site": "Mo", "mean": 3.32, "tensor": [[3.57, 0, 0], [0, 3.57, 0], [0, 0, 2.82]]}, {"site": "F1", "mean": -1.29, "tensor": [[-1.17, -0.28, 0.02], [-0.27, -1.66, -0.49], [-0.01, -0.68, -1.05]]}, {"site": "F2", "mean": -1.32, "tensor": [[-1.79, 0.23, 0.53], [0.24, -1.1, -0.26], [0.62, -0.31, -1.06]]}]}, "structure": {"cell": {"a": 6.639, "c": 8.344}, "sites": [["Ba", "2d", "1/3", "2/3", 0.1918], ["In", "1a", 0, 0, 0], ["In", "1b", 0, 0, 0.5], ["Mo", "2d", "1/3", "2/3", 0.749], ["F", "6g", 0.0422, 0.3982, 0.6405], ["F", "6g", 0.0895, 0.6812, 0.8955]], "relaxed_in": "r²SCAN+U (U = 2.7 eV on Mo)", "starting_structure": "a calculated one from the Alexandria database"}, "ground_state": {"method": "r²SCAN+U", "program": "dft", "energy_above_hull_meV_per_atom": 111, "magnetic_order": "antiferromagnetic", "kind_of_order_is_decided_in_this_method": false}, "notes_on_the_results": {"notes": ["The structure's stability wasn't tested in HSE06. In r²SCAN+U a vibration at Γ is imaginary, at 28i cm⁻¹.", "The remaining notes are on the crystal's structure and ground state.", "The crystal's relaxation began in space group P-31c with 18 atoms in the primitive cell, and didn't keep that symmetry.", "The lowest calculated mixture of competing phases rests on the fitted energy of Mo, with which that metal's compounds are usually off by 0.1 eV for each of its atoms, and seldom by over 0.3. Alloys and other metal-rich compounds of Mo are left out in r²SCAN+U, and one of them might lower the mixture.", "The magnetic order is undecided, since the lowest states are too close to rank with confidence.", "The gap depends on the order: in r²SCAN+U and on the same k-points, another state, with a net moment of 3.0 μB per formula unit, has a gap that is 0.16 eV narrower."]}, "run_times": {"this_property": ["HSE06 single point (18 atoms, 18 k-points, spin-polarised): 76 s on 16 vCPUs (Intel Xeon).", "HSE06 DFPT permittivity and Born charges with their ground state (18 atoms, 18 k-points, further k-points of its own for the field's response, spin-polarised): 4.2 min on 32 vCPUs (Intel Xeon).", "Together these used 2.6 vCPU-hours."]}}